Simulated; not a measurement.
{"formula": "Bi2(SO4)(TeO3)2", "space_group": "C2/c", "property": "point defect", "of": {"defect": "Te vacancy"}, "method": {"name": "HSE06 supercell at one k-point, with the atoms held where r²SCAN left them after a search in PBEsol, and corrected for its size", "program": "VASP 6.6.1, with our DFT code for the band gap and the permittivities, and pydefect 0.10.1 for the correction", "known_error": "This sort of defect wasn't checked systematically, but donors' levels deeper than 0.1 eV were 0.3 eV from measured ones on average, and anion vacancies' 0.5 eV."}, "notes": ["Charges from +2 to −4 were calculated, in a supercell of 90 atoms whose images lie 9.6 Å apart. There, at one mean-value k-point, away from Γ, VASP relaxed 52 defect structures with PBEsol, and then, with r²SCAN, the best at each charge that the defect held. A relaxation stops, often at its first step in the second functional, once it is predicted to gain under 4 meV more in the first or 8 meV in the second, and that gain is counted. One that runs out of steps may have up to 50 meV left. The size correction (after Kumagai and Oba) uses a static permittivity of 14 to 21 by axis.", "At the higher charges, the vacancy's holes can bond the anions around it in many ways. So further starting structures brought those anions together, or moved one towards the empty site. The most promising new structures, if any, were also relaxed in r²SCAN, and count where it finds them clearly lower. A still lower one isn't ruled out.", "Each charge's spin was chosen at a k-point that splits degenerate levels, and in PBEsol unless another came close there, so a higher one may be the true one. Only the nearest neighbours are listed, so longer bonds may be left out.", "In such a compound of Bi, HSE06's gap may be too wide as well as too narrow, and the levels' depths err with it.", "The remaining notes are on the crystal's structure and ground state.", "With spin–orbit coupling a gap in r²SCAN is usually too narrow, so it needn't be nearer the real one than the gap without."], "caution": "Some of these results are doubtful; see the notes after them.", "values": {"host_band_gap_eV": 4.94, "stable_charges": [2, 1, 0, -4], "further_charges_may_be_stable": true, "transition_levels": [{"charges": "+2/+1", "above_valence_band_eV": 0.98, "below_conduction_band_eV": 3.96}, {"charges": "+1/0", "above_valence_band_eV": 1.59, "below_conduction_band_eV": 3.35}, {"charges": "0/-4", "above_valence_band_eV": 2.33, "below_conduction_band_eV": 2.61}]}, "structure": {"cell": {"a": 15.829, "b": 7.563, "c": 8.117, "beta": 112.79}, "sites": [["Bi", "8f", 0.1814, 0.1479, 0.1436], ["Te", "8f", 0.1139, 0.4263, 0.4647], ["S", "4e", 0, 0.8979, 0.25], ["O", "8f", 0.0128, 0.214, 0.9083], ["O", "8f", 0.0833, 0.0093, 0.2988], ["O", "8f", 0.1244, 0.3703, 0.2461], ["O", "8f", 0.1957, 0.2665, 0.6218], ["O", "8f", 0.2013, 0.3879, 0.0056]], "relaxed_in": "r²SCAN", "starting_structure": "a calculated one from the Materials Cloud three-dimensional crystals database, as copied in the data set Massive Atomic Diversity"}, "ground_state": {"method": "r²SCAN", "program": "our DFT code", "energy_above_hull_meV_per_atom": 0, "magnetic_order": "none"}, "notes_on_the_results": {"notes": ["VASP then ran HSE06 on seven of the defect's structures and on the perfect cell, with the atoms held. Those are the states that were stable in r²SCAN or might become so, and the hybrid hasn't tested any other charge. The valence-band top is the perfect cell's highest level, moved by r²SCAN's step from its k-point to the true top, and the gap of 4.9 eV is HSE06's by our DFT code. These values leave out spin–orbit coupling, which narrows the ground state's gap by 0.38 eV.", "As the Fermi level rises through the gap, the defect's charge goes from +2 to +1, then 0, then −4. (+2/+1) lies 0.98 eV above the valence-band top and 3.96 eV below the conduction-band bottom. (+1/0) lies 1.59 eV above the valence-band top and 3.35 eV below the conduction-band bottom. (0/−4) lies 2.33 eV above the valence-band top and 2.61 eV below the conduction-band bottom. It takes more than one electron at once (negative U), and there the charge −1 lies 0.17 eV higher, −2 lies 0.02 eV higher and −3 lies 0.46 eV higher.", "Counting from the valence-band top, the study from r²SCAN's energies, in the same gap, has (+2/+1) at 0.97 eV; (+1/0) at 1.52 eV; (0/−4) at 2.25 eV.", "At a charge of −4, its 3 nearest O (at first 1.87 to 1.91 Å away) move by up to 0.5 Å outwards, and 6 atoms have between them formed 3 Bi–O bonds of 2.13 to 2.49 Å. At a charge of 0, with two unpaired electrons and 98% of the atoms' spin on two O, one O atom nearby moves 1.8 Å, into the empty site, and then has 1 O at 1.22 Å. At a charge of +1, with one unpaired electron and 90% of the atoms' spin on two O, one O atom nearby moves 1.9 Å, into the empty site, and then has 2 O at 1.31 to 1.42 Å. At a charge of +2, with two unpaired electrons and 97% of the atoms' spin on two O, one O atom nearby moves 1.5 Å, and then has 1 Te at 1.80 Å, while one other O atom moves 1.2 Å towards the site, and two O have formed a bond of 1.23 Å.", "At a charge of +2, HSE06 leaves a force of 1.6 eV/Å, net of any in the perfect cell, on an atom, so that state might gain up to some tenths of an eV by relaxing.", "The remaining notes are on the crystal's structure and ground state.", "Without spin–orbit coupling, a wide gap in r²SCAN of an oxide of Bi is typically within about 10% of the measured edge of absorption."]}, "run_times": {"this_property": ["Our DFT code, r²SCAN single point (30 atoms, 3×3×3 k-mesh): 16 s on 4 vCPUs (AMD EPYC).", "Our DFT code, HSE06 single point with band energies (30 atoms, 16 k-points, bands at 2 k-points): 2.5 min on 16 vCPUs (AMD EPYC).", "Our DFT code, r²SCAN single point with band energies (30 atoms, 48 k-points, bands at 4 k-points): 12 s on 16 vCPUs (AMD EPYC).", "Our DFT code, r²SCAN DFPT Γ-point phonons, permittivity and Born charges with their ground state (30 atoms, 3×3×3 k-mesh, further k-points of its own for the field's response): 1.8 min on 16 vCPUs (AMD EPYC).", "Our DFT code, r²SCAN DFPT Γ-point phonons with their ground state (30 atoms, 100 k-points): 4.0 min on 16 vCPUs (AMD EPYC).", "pydefect, finite-size charge corrections, 55 runs: 2 to 3 s each on 4 vCPUs, summing to 1.9 min.", "Its runs, timed or not, include those on the perfect crystal, and the semilocal search for the defect's structures."]}}